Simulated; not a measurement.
{"formula": "Gd2WO6", "space_group": "P2_12_12_1", "property": "piezoelectric response", "method": {"name": "r²SCAN, from the Berry phases and stresses of strained cells, the Born charges and the vibrations at Γ, at 0 K, with those charges from Berry phases, and with the electronic permittivity in HSE06, in its magnetic order", "program": "dft", "known_error": "In our tests of r²SCAN on three crystals like wurtzite, d₃₃ was 2 to 20% from the measured one, and a soft crystal's coefficients, or those whose electrons' and atoms' parts largely cancel, can be much further off; none of those tests was on a magnet."}, "notes": ["The coefficients are the independent ones of one domain, in Voigt's notation, with x along a and y in the plane of a and b. e is for a held strain, and d for a free crystal.", "The values leave out spin–orbit coupling.", "The remaining notes are on the crystal's structure and ground state.", "A real form can lie above another if it is made at high pressure or temperature. DFT can also misrank two forms, as r²SCAN puts rutile above anatase, and hcp Co above bcc.", "In a wide-gap oxide of Ti, V, Nb, Ta, Mo or W, the gap in r²SCAN is typically 0 to 15% below the measured edge of absorption, by our tests.", "r²SCAN can choose the wrong magnetic order, or give one to a crystal that really has none."], "caution": "Some of these results are doubtful; see the notes after them.", "structure": {"cell": {"a": 5.285, "b": 9.15, "c": 10.016}, "sites": [["Gd", "4a", 0.0218, 0.1037, 0.4648], ["Gd", "4a", 0.0342, 0.2194, 0.8712], ["W", "4a", 0.0405, 0.4954, 0.3482], ["O", "4a", 0.077, 0.8464, 0.0288], ["O", "4a", 0.173, 0.9518, 0.2924], ["O", "4a", 0.1872, 0.6364, 0.8201], ["O", "4a", 0.1897, 0.6383, 0.2379], ["O", "4a", 0.226, 0.112, 0.0668], ["O", "4a", 0.2495, 0.5898, 0.492]], "relaxed_in": "r²SCAN", "starting_structure": "a calculated one from the Materials Project"}, "values": {"largest_longitudinal_e_C_per_m2": 0.27, "largest_longitudinal_d_pC_per_N": 2.3, "largest_shear_d_pC_per_N": 11.4, "size_of_hydrostatic_d_pC_per_N": 0.0, "largest_longitudinal_g_mV_m_per_N": 13.5, "largest_thickness_coupling_k2_percent": 0.2, "largest_shear_thickness_coupling_k2_percent": 1.6, "largest_clamped_film_e31f_C_per_m2": 0.68, "largest_harvesting_figure_GPa": 2.8, "e_C_per_m2": {"e14": 0.14, "e25": 0.67, "e36": -0.13}, "d_pC_per_N": {"d14": 2.5, "d25": 11.4, "d36": -1.9}, "elastic_constants_GPa": {"C11": 233, "C12": 103, "C13": 109, "C22": 228, "C23": 93.3, "C33": 213, "C44": 58.0, "C55": 59.4, "C66": 66.8}}, "ground_state": {"method": "r²SCAN", "program": "dft", "energy_above_hull_meV_per_atom": 8, "magnetic_order": "antiferromagnetic", "kind_of_order_is_decided_in_this_method": false}, "notes_on_the_results": {"notes": ["Perturbation theory here doesn't take r²SCAN with spin, so the electronic permittivity, on which k² and g rest in part, is HSE06's. The field's k-mesh was a little too coarse. So HSE06's response is corrected by half of the change that PBEsol+U shows from that mesh to a converged one, since HSE06's electronic permittivity changed by about that share in our tests. Uncorrected, the mean electronic permittivity is 4.13. In our tests HSE06's electronic permittivity was 5% below the measured one in MnO, and 7 to 25% below PBEsol+U's in four oxides.", "The longitudinal e is largest in size along (x, y, z) = (0.58, 0.58, 0.58), at +0.27 C/m². Of that, +0.04 comes from the electrons with the atoms held, and +0.23 from the atoms' shifts.", "A plate's most nearly longitudinal thickness vibration has a coupling k² of up to 0.2%, with the plate's normal along (x, y, z) = (0.56, 0.56, 0.61). Along it, the static permittivity with the cell held is 18.9, and the stiffness against stretching is 224 GPa. A shear thickness vibration's k² is up to 1.6%, with the normal along (x, y, z) = (0.71, 0.71, 0.00). Its motion is along (x, y, z) = (0.00, 0.00, 1.00), with an e of 0.41 C/m² in size and a stiffness at zero field of 58.7 GPa. The static permittivity along that normal is 19.7.", "In a film that its substrate holds in the plane, the transverse coefficient e₃₁,f, which is the charge on its faces for a stretch in the plane, is up to 0.68 C/m² in size, with the film's normal along (x, y, z) = (0.22, 0.94, 0.27). With that normal, e₃₁,f is −0.68 C/m² for a stretch along (x, y, z) = (−0.70, −0.04, 0.71), against +0.52 for one across that. Of the −0.68, −0.15 comes from the electrons with the atoms held, and −0.53 from the atoms' shifts. The harvesting figure e₃₁,f²/ε is up to 2.8 GPa, with the normal along (x, y, z) = (0.20, 0.94, 0.26), where the film's relative permittivity is 18.7.", "In size, the largest longitudinal d is 2.3 pC/N, along (x, y, z) = (0.58, 0.58, 0.58). The largest voltage coefficient g of a plate with electrodes on its faces, which is d over the free crystal's permittivity, both along its normal, is 13.5 mV m/N, along (x, y, z) = (0.57, 0.57, 0.59). The largest shear coefficient of any cut is 11.4 pC/N in size, with the field along b, and the shear in the plane normal to the field. The crystal isn't polar, so an equal pressure on all sides gives no polarisation.", "For comparison, the crystal was relaxed again and calculated wholly in PBEsol, with a U of 6.2 eV on W. Its volume there is 1.4% smaller. That gives a largest longitudinal e of 0.31 C/m² and d of 2.7 pC/N. That relaxation, and any run in PBEsol with phonons or Berry phases, count in this record's times, but not in its values.", "The remaining notes are on the crystal's structure and ground state.", "The crystal lies 8 meV per atom above another structure of this formula, one built by analogy with a form of Sm₂WO₆, in space group P2/c.", "The magnetic order is undecided, since the lowest states are too close to rank with confidence."]}, "run_times": {"this_property": ["r²SCAN finite-difference Γ-point phonons with their ground state (36 atoms, 24 k-points, spin-polarised): 96 min on 16 vCPUs (Intel Xeon).", "r²SCAN single point with Berry-phase polarisation, 62 runs (36 atoms, 45 k-points, spin-polarised): 3.0 to 12 min each on 16 vCPUs, summing to 6.4 h.", "HSE06 single point (36 atoms, 8 k-points, spin-polarised): 3.8 min on 16 vCPUs (AMD EPYC).", "HSE06 DFPT permittivity and Born charges with their ground state (36 atoms, 8 k-points, spin-polarised): 24 min on 32 vCPUs (AMD EPYC).", "PBEsol+U single point (36 atoms, 24 k-points, spin-polarised): 3.3 min on 4 vCPUs (AMD EPYC).", "PBEsol+U single point, 2 runs (36 atoms, 90 k-points, spin-polarised): 3.2 to 3.8 min each on 16 vCPUs (Intel Xeon).", "PBEsol+U single point with band energies, 6 runs (36 atoms, 90 k-points, spin-polarised): from 3.2 min (bands at 10 k-points) to 9.4 min (bands at 76 k-points) on 16 vCPUs, summing to 31 min.", "PBEsol+U DFPT permittivity and Born charges with their ground state, 2 runs (36 atoms, spin-polarised): 5.5 min (8 k-points) and 21 min (24 k-points, 96-point k-mesh for the field's response in a reduced basis) on 16 vCPUs (Intel Xeon).", "PBEsol+U relaxation (36 atoms, 24 k-points, spin-polarised, 8 steps): 4.7 min on 16 vCPUs (Intel Xeon).", "PBEsol+U DFPT Γ-point phonons, permittivity and Born charges with their ground state (36 atoms, 24 k-points, 96-point k-mesh for the field's response in a reduced basis, spin-polarised): 4.0 h on 16 vCPUs (AMD EPYC).", "PBEsol+U single point with Berry-phase polarisation, 7 runs (36 atoms, 45 k-points, spin-polarised): 3.4 to 8.9 min each on 16 vCPUs, summing to 34 min.", "Together these used 233 vCPU-hours."]}}